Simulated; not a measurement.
{"formula": "Ba4Ti11O26", "space_group": "P1", "property": "refractive index and optical absorption", "method": {"name": "r²SCAN by independent particles, moved to HSE06's gap, without excitons, local fields, phonons or spin–orbit coupling", "program": "dft", "known_error": "In our tests on 54 crystals with direct gaps over 1.2 eV, it missed the refractive index measured below the gap by 3% on average, while Abbe numbers were about a quarter too high, and absorption near the edge was often only half the measured."}, "notes": ["The onsets share the error of HSE06's gap. In our tests on 35 oxides of early transition metals to which it gave over 4 eV, HSE06's gap was always wider than the measured one, mostly an edge of absorption, by 1.0 eV on average.", "Coordinates of k are in the reciprocal axes of the conventional cell.", "The remaining notes are on the crystal's structure and ground state.", "In a wide-gap oxide of Ti, V, Nb, Ta, Mo or W, the gap in r²SCAN is typically 0 to 15% below the measured edge of absorption, by our tests."], "caution": "The crystal's structure or ground state is in some doubt; see the notes after the results.", "structure": {"cell": {"a": 7.789, "b": 7.837, "c": 9.935, "alpha": 76.2, "beta": 66.98, "gamma": 75.75}, "sites": [["Ba", "1a", 0, 0, 0], ["Ba", "1a", 0.209, 0.2, 0.4702], ["Ba", "1a", 0.4931, 0.9852, 0.9962], ["Ba", "1a", 0.7141, 0.2058, 0.4574], ["Ti", "1a", 0.1048, 0.3516, 0.1377], ["Ti", "1a", 0.1154, 0.8699, 0.3196], ["Ti", "1a", 0.236, 0.4556, 0.8053], ["Ti", "1a", 0.3656, 0.5852, 0.4659], ["Ti", "1a", 0.4566, 0.7777, 0.6848], ["Ti", "1a", 0.5772, 0.3563, 0.1315], ["Ti", "1a", 0.6135, 0.8746, 0.3278], ["Ti", "1a", 0.7197, 0.4558, 0.8031], ["Ti", "1a", 0.8381, 0.6148, 0.0128], ["Ti", "1a", 0.8631, 0.5858, 0.4669], ["Ti", "1a", 0.9629, 0.7726, 0.6771], ["O", "1a", 0.0705, 0.118, 0.2489], ["O", "1a", 0.0956, 0.5737, 0.9952], ["O", "1a", 0.0962, 0.6366, 0.4788], ["O", "1a", 0.2167, 0.2549, 0.9437], ["O", "1a", 0.2154, 0.8061, 0.1505], ["O", "1a", 0.2335, 0.7109, 0.6659], ["O", "1a", 0.3345, 0.379, 0.6189], ["O", "1a", 0.3398, 0.3243, 0.1497], ["O", "1a", 0.3536, 0.9089, 0.8194], ["O", "1a", 0.3615, 0.8374, 0.3512], ["O", "1a", 0.4626, 0.4457, 0.3235], ["O", "1a", 0.4698, 0.5142, 0.791], ["O", "1a", 0.4959, 0.9585, 0.5196], ["O", "1a", 0.6033, 0.6197, 0.4702], ["O", "1a", 0.6213, 0.1037, 0.2331], ["O", "1a", 0.6118, 0.5734, 0.9952], ["O", "1a", 0.7019, 0.2539, 0.9406], ["O", "1a", 0.7284, 0.7682, 0.1495], ["O", "1a", 0.7326, 0.7105, 0.6682], ["O", "1a", 0.8315, 0.3802, 0.1324], ["O", "1a", 0.8446, 0.3773, 0.6195], ["O", "1a", 0.8567, 0.8306, 0.3556], ["O", "1a", 0.8571, 0.8419, 0.8579], ["O", "1a", 0.9627, 0.5092, 0.8092], ["O", "1a", 0.9794, 0.4521, 0.3226], ["O", "1a", 0.9763, 0.9721, 0.5468]], "relaxed_in": "r²SCAN", "starting_structure": "a calculated one from the Materials Project"}, "values": {"refractive_index_at_long_wavelengths": 2.14, "electronic_permittivity": 4.57, "refractive_index_at_589_nm": 2.2, "refractive_index_at_589_nm_by_polarisation": {"at 16° from b": 2.18, "at 5° from a": 2.18, "nearly perpendicular to the ab plane": 2.25}, "birefringence_at_long_wavelengths": 0.066, "birefringence_at_589_nm": 0.072, "abbe_number": 24, "onset_of_direct_absorption_at_1_per_μm_eV": 4.45, "onset_above_band_gap_eV": 0.25, "onset_of_direct_absorption_at_10_per_μm_eV": 4.75, "direct_absorption_at_589_nm_per_μm": 0, "efficiency_of_an_ideal_solar_cell_0.5_μm_thick_by_direct_absorption_percent": 0.0}, "ground_state": {"method": "r²SCAN", "program": "dft", "energy_above_hull_meV_per_atom": 23, "magnetic_order": "none"}, "notes_on_the_results": {"notes": ["Every transition is moved up by 1.16 eV, which makes the least direct gap 4.20 eV, as in HSE06. That is also its band gap.", "The transition across r²SCAN's least direct gap, at the zone-boundary point k = (0, 0.5, 0), is forbidden or nearly so: its Kane energy 2|p|²/m is under 0.01 eV. The first transition at that point whose mean Kane energy is 1 eV or more lies 1.34 eV higher.", "Some polarisation reaches 1 per μm at 4.37 eV, and at 4.54 eV all of them do, a spread of 0.17 eV. The first polarisation lies at 9° from a and the last at 34° from c, 83° apart.", "Up to 11 eV, the mean ε₂, smoothed, has peaks of 6.3 at 5.8 eV and 5.4 at 8.8 eV.", "The remaining notes are on the crystal's structure and ground state.", "Learned potentials relaxed some other structures of this formula and put them higher, and DFT didn't calculate them, so one may still be lower."]}, "run_times": {"this_property": ["HSE06 single point with band energies (41 atoms, 12 k-points, bands at 8 k-points): 2.4 min on 16 vCPUs (AMD EPYC).", "r²SCAN single point with independent-particle optics, 2 runs (41 atoms, 45 k-points): 88 s (1 k-point for the optics, 138 empty bands) and 13 min (192 empty bands) on 16 vCPUs (AMD EPYC).", "Together these used 4.4 vCPU-hours."]}}